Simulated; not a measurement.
{"formula": "NH4ZrF5·H2O", "space_group": "P2_1/c", "property": "spin–orbit splittings at the band edges", "method": {"name": "r²SCAN with spin–orbit coupling", "program": "dft", "known_error": "In our tests on 11 semiconductors with no atom heavier than tellurium, r²SCAN's split-off energies were typically 5% under the measured ones (in Carrier and Wei, arXiv:cond-mat/0403409), while its gaps are usually too narrow, and its spin splittings have had only one test against measurement (Sakano et al., arXiv:1205.3005)."}, "notes": ["The bands, and so the gap, were made self-consistent with spin–orbit coupling, with no atom moved.", "The crystal has an inversion, which with time reversal keeps every level twofold, so no band's spins are split.", "Coordinates of k are in the reciprocal axes of the conventional cell.", "The remaining notes are on the crystal's structure and ground state.", "The gap in r²SCAN+rVV10 is typically 20 to 30% too narrow, by our tests."], "structure": {"cell": {"a": 6.703, "b": 7.45, "c": 11.175, "beta": 112.54}, "sites": [["N", "4e", 0.0875, 0.0681, 0.3588], ["H", "4e", 0.0441, 0.5924, 0.1177], ["H", "4e", 0.1362, 0.5644, 0.8725], ["H", "4e", 0.0402, 0.1005, 0.2627], ["H", "4e", 0.2095, 0.1516, 0.413], ["H", "4e", 0.4757, 0.5475, 0.1954], ["H", "4e", 0.5064, 0.6605, 0.8069], ["Zr", "4e", 0.2783, 0.5555, 0.5456], ["O", "4e", 0.4264, 0.553, 0.7637], ["F", "4e", 0.006, 0.5764, 0.5957], ["F", "4e", 0.1899, 0.7049, 0.3818], ["F", "4e", 0.2888, 0.6806, 0.1081], ["F", "4e", 0.2996, 0.2036, 0.1067], ["F", "4e", 0.3955, 0.1042, 0.9164]], "relaxed_in": "r²SCAN+rVV10", "starting_structure": "a measured one from the Crystallography Open Database"}, "values": {"r²SCAN_gap_without_the_coupling_eV": 6.6, "r²SCAN_gap_with_the_coupling_eV": 6.6, "valence_top_at": "Γ", "conduction_bottom_at": "near k = (0, 0.33, 0)", "valence_spin_splitting_meV": 0, "valence_spin_splitting_coefficient_α_eV_Å": 0, "conduction_spin_splitting_meV": 0, "conduction_spin_splitting_coefficient_α_eV_Å": 0}, "ground_state": {"method": "r²SCAN+rVV10", "program": "dft", "energy_above_hull_meV_per_atom": 0, "magnetic_order": "none"}, "notes_on_the_results": {"notes": ["Without the coupling, neither edge is a threefold level that lies clear of the other bands, so no split-off energy is given."]}, "run_times": {"this_property": ["r²SCAN single point, 2 runs (56 atoms): 10 s (24 k-points) and 17 s (80 k-points) on 16 vCPUs (AMD EPYC).", "r²SCAN single point with band energies, 2 runs (56 atoms, 24 k-points): 14 s (bands at 20 k-points) and 20 s (bands at 55 k-points) on 16 vCPUs (AMD EPYC).", "r²SCAN+SOC single point with band energies (56 atoms, 24 k-points, with a search for the band edges over many further k-points): 34 s on 16 vCPUs (AMD EPYC).", "Together these used 25 vCPU-minutes."]}}